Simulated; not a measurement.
{"formula": "C9H13CuN4S4", "space_group": "P-1", "property": "refractive index and optical absorption", "method": {"name": "r²SCAN+rVV10 by independent particles, moved to HSE06's gap, without excitons, local fields, phonons or spin–orbit coupling", "program": "dft", "known_error": "In our tests on three crystals of molecules or rare-gas atoms the refractive index was 6 to 9% too high, partly because their relaxed cells are denser than the measured ones."}, "notes": ["Local fields, which are strong in a molecule or a molecular ion, would lower the index most along its bonds, and can halve the birefringence.", "The onsets rest on HSE06's gap, which is too narrow in such crystals, and leave out excitons, which lower a real edge and so take back much of that error, or reverse it. In our two tests, that gap lay 0.3 and 0.4 eV above the measured edge of absorption.", "Coordinates of k are in the reciprocal axes of the conventional cell.", "The remaining notes are on the crystal's structure and ground state.", "r²SCAN+rVV10 puts Cu's and Ag's filled d levels too high, so such a compound's gap is typically 0.6 to 1.1 eV too narrow, and can close."], "caution": "Some of these results are doubtful; see the notes after them.", "structure": {"cell": {"a": 7.427, "b": 8.756, "c": 11.324, "alpha": 107.57, "beta": 106.06, "gamma": 90.82}, "sites": [["Cu", "2i", 0.1033, 0.1693, 0.3469], ["C", "2i", 0.0528, 0.1599, 0.7815], ["C", "2i", 0.0602, 0.8012, 0.3244], ["C", "2i", 0.1319, 0.8446, 0.904], ["C", "2i", 0.1749, 0.2923, 0.8946], ["C", "2i", 0.1906, 0.8997, 0.437], ["C", "2i", 0.2876, 0.8285, 0.5391], ["C", "2i", 0.3584, 0.297, 0.6027], ["C", "2i", 0.4002, 0.9662, 0.143], ["C", "2i", 0.4779, 0.6122, 0.7587], ["N", "2i", 0.0563, 0.008, 0.7835], ["N", "2i", 0.1552, 0.9888, 0.8987], ["N", "2i", 0.2338, 0.0569, 0.4572], ["N", "2i", 0.3444, 0.1416, 0.5783], ["H", "2i", 0.0448, 0.6754, 0.3173], ["H", "2i", 0.1362, 0.2996, 0.9823], ["H", "2i", 0.1607, 0.4071, 0.8759], ["H", "2i", 0.2518, 0.6988, 0.505], ["H", "2i", 0.2467, 0.881, 0.6273], ["H", "2i", 0.3224, 0.2684, 0.9126], ["H", "2i", 0.3075, 0.0592, 0.1652], ["H", "2i", 0.3298, 0.6205, 0.754], ["H", "2i", 0.4398, 0.8571, 0.5657], ["H", "2i", 0.4337, 0.3153, 0.1457], ["H", "2i", 0.5119, 0.6531, 0.6849], ["H", "2i", 0.504, 0.0059, 0.1039], ["H", "2i", 0.4717, 0.9359, 0.2299], ["S", "2i", 0.0351, 0.3071, 0.2136], ["S", "2i", 0.213, 0.3909, 0.504], ["S", "2i", 0.2616, 0.783, 0.0318], ["S", "2i", 0.4654, 0.5911, 0.2584]], "relaxed_in": "r²SCAN+rVV10", "starting_structure": "a measured one from the Crystallography Open Database"}, "values": {"refractive_index_at_long_wavelengths": 2.11, "electronic_permittivity": 4.55, "refractive_index_at_589_nm": 2.46, "refractive_index_at_589_nm_by_polarisation": {"at 22° from a": 1.71, "along b": 2.29, "at 42° from c": 3.38}, "birefringence_at_long_wavelengths": 0.758, "birefringence_at_589_nm": 1.671, "abbe_number": null, "onset_of_direct_absorption_at_1_per_μm_eV": 1.48, "onset_above_band_gap_eV": 0.05, "onset_of_direct_absorption_at_10_per_μm_eV": 2.95, "direct_absorption_at_589_nm_per_μm": 5.5, "efficiency_of_an_ideal_solar_cell_0.5_μm_thick_by_direct_absorption_percent": 23.8}, "ground_state": {"method": "r²SCAN+rVV10", "program": "dft", "energy_above_hull_meV_per_atom": 241, "magnetic_order": "none"}, "notes_on_the_results": {"notes": ["Every transition is moved up by 0.61 eV, which makes the least direct gap 1.48 eV, as in HSE06. The band gap in HSE06 is 1.43 eV, and without phonons nothing is absorbed between the two.", "The transition across r²SCAN+rVV10's least direct gap, at a point near k = (0.45, 0.23, −0.55), is weak: its Kane energy 2|p|²/m is 0.04 eV, as a mean over polarisations. The first transition at that point whose mean Kane energy is 1 eV or more lies 1.70 eV higher.", "Some polarisation reaches 1 per μm at 1.48 eV, and at 2.59 eV all of them do, a spread of 1.11 eV. The first polarisation lies at 11° from b and the last at 30° from a, 82° apart. In between, the strongest absorption falls back to 0.00 per μm, at 2.00 eV.", "Up to 8 eV, the mean ε₂, smoothed by 0.1 eV, has 6 peaks, of which the lowest in energy and the most prominent are 1.2 at 1.6 eV, 5.1 at 3.2 eV, 5.3 at 3.8 eV and 1.9 at 6.2 eV.", "Light of 589 nm lies above the direct gap, so the index there is the real part of a complex one, which we haven't tested and which can change fast with the wavelength. The mean index rises by 0.3013 from 656 to 486 nm, for an Abbe number of 4.8, which doesn't count, since the crystal absorbs at or near those wavelengths.", "The mean indices, the absorption, its onsets and the efficiency are from n and k averaged over the three principal polarisations, whose permittivities are the eigenvalues of the complex tensor. The electronic permittivity is the mean of those eigenvalues in the static limit, and so needn't be the mean index squared. At 589 nm the three polarisations have indices of 1.71, 2.29 and 3.37, and coefficients 4πk/λ of 0.74, 0.68 and 15 per μm. The onsets that are given for single polarisations are for linear ones, which needn't be these. Where the polarisations differ much, a real film or powder can be far from their mean, depending on its grains' size and orientation.", "Sunlight (AM1.5G) offers 31.7 mA/cm² above the band gap of 1.43 eV, of which a film 500 nm thick on a mirror, with no reflection at its front, absorbs 23.0. With only the radiative loss of a perfect absorber with that gap, a film's efficiency would be 23.8%."]}, "run_times": {"this_property": ["HSE06 single point with band energies (62 atoms, 20 k-points, bands at 7 k-points): 72 s on 32 vCPUs (Intel Xeon).", "r²SCAN+rVV10 single point with independent-particle optics (62 atoms, 48 k-points, 269 bands, k·p interpolation between the k-points): 2.3 min on 16 vCPUs (Intel Xeon).", "r²SCAN+rVV10 single point with independent-particle optics (62 atoms, 48 k-points, 1 k-point for the optics, 75 empty bands): 92 s on 16 vCPUs (Intel Xeon).", "Together these used 99 vCPU-minutes."]}}